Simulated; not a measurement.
{"formula": "Bi2Te3", "space_group": "R-3m", "property": "the elastic constants, and the bulk, shear and Young's moduli, in a hybrid", "method": {"name": "small strains in a hybrid, starting from the crystal as relaxed in B3LYP", "program": "dft", "run_in": "B3LYP", "as_run": ["The DFT code strained the relaxed crystal in B3LYP. Its stresses are corrected for a coarse k-mesh by runs of r²SCAN."], "by_quantity": ["elastic constant C₁₁, elastic constant C₁₂, elastic constant C₁₃, elastic constant C₃₃, elastic constant C₄₄, elastic constant C₆₆: B3LYP; from a calculation that gave no moduli"], "in_general": "The crystal is strained slightly along each independent direction, in the hybrid that relaxed it and its own magnetic order. Each cell's atoms are relaxed on a coarse k-mesh, and r²SCAN's change of stress on a fine one corrects for that, except in a magnetic or correlated insulator, or where a strain nearly closes r²SCAN's gap. The moduli are Hill's means at 0 K. The DFT code relaxes the crystal and each strained cell's atoms, and gives the stresses. Our own scripts combine them and fit the constants."}, "notes": ["The DFT code strained the relaxed crystal in B3LYP. Its stresses are corrected for a coarse k-mesh by runs of r²SCAN."], "caution": "Some of these results are doubtful; see the notes after them.", "structure": {"cell": {"a": 4.496, "c": 44.02}, "sites": [["Bi", "6c", 0, 0, 0.3809], ["Te", "3a", 0, 0, 0], ["Te", "6c", 0, 0, 0.2475]], "relaxed_in": "B3LYP", "starting_structure": "a measured one from the Crystallography Open Database"}, "values": {"bulk_modulus_in_GPa": null, "shear_modulus_in_GPa": null, "Young's_modulus_in_GPa": null}, "notes_on_the_results": {"notes": ["Elastic constants in GPa (atoms relaxed under strains of about 1%, x along a and y in the plane of a and b): C₁₁ = 39.8, C₁₂ = 9.3, C₁₃ = 0.4, C₃₃ = 0.4, C₄₄ = −0.1, C₁₄ = 0.0.", "No moduli are given, since the strain ε₃ costs too little to tell whether the crystal is mechanically stable."], "on_the_method": {"caveats": ["Its layers, chains or molecules are all but unbound in this functional, so its volume probably depends on where the relaxation stopped."]}}, "run_times": {"this_calculation": ["r²SCAN relaxation in a fixed cell for the elastic constants, 5 runs (5 atoms, 100 k-points): from 22 s to 78 s (both of those: 5 steps) on 4 vCPUs, summing to 3.4 min.", "B3LYP relaxation in a fixed cell for the elastic constants, 4 runs (5 atoms, 25 k-points): from 1.8 min to 2.2 min (both of those: 5 steps) on 16 vCPUs (Intel Xeon), summing to 8.2 min.", "r²SCAN single point for the elastic constants, 8 runs (5 atoms): from 4 s (25 k-points) to 8 s (100 k-points) on 4 vCPUs (Intel Xeon), summing to 48 s.", "Together these used 2.5 vCPU-hours."]}}